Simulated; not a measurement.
{"formula": "C14H18N2O5", "space_group": "P-1", "property": "electric field gradients and quadrupole couplings", "method": {"name": "r²SCAN+rVV10", "program": "dft", "known_error": "In our tests on 74 crystals, 83 quadrupole couplings of various elements lay typically 10% from the measured ones, and within 25% four times in five, though small ones can be far off."}, "notes": ["The gradients are for atoms at rest. Vzz is the tensor's principal value of largest size. A coupling is the size of eQVzz/h, for the isotope's tabulated quadrupole moment Q (Stone, IAEA, INDC(NDS)-0833, 2021). A site's number counts its element's sites in the structure's order.", "Our tests had no ²H, and no ¹⁴N in a molecule. Where water or a CH₃, NH₃ or NH₄ group turns, a measured coupling is an average, and can be far smaller.", "The remaining notes are on the crystal's structure and ground state.", "In a crystal of molecules, the gap in r²SCAN+rVV10 was typically 35 to 45% narrower than by G₀W₀ in our tests."], "caution": "Some of these results are doubtful; see the notes after them.", "structure": {"cell": {"a": 5.438, "b": 10.327, "c": 12.133, "alpha": 85.38, "beta": 82.26, "gamma": 76.42}, "sites": [["C", "2i", 0.0189, 0.2159, 0.4375], ["C", "2i", 0.0141, 0.3181, 0.5182], ["C", "2i", 0.0576, 0.2092, 0.1136], ["C", "2i", 0.0818, 0.8049, 0.0643], ["C", "2i", 0.0787, 0.2368, -0.0006], ["C", "2i", 0.1235, 0.8576, 0.8335], ["C", "2i", 0.1367, 0.8923, 0.7093], ["C", "2i", 0.1444, 0.7757, 0.6397], ["C", "2i", 0.2481, 0.9951, 0.3846], ["C", "2i", 0.2665, 0.8702, 0.0119], ["C", "2i", 0.285, 0.8964, 0.8976], ["C", "2i", 0.3044, 0.4438, 0.2484], ["C", "2i", 0.3339, 0.6528, 0.6573], ["C", "2i", 0.4114, 0.4699, 0.1298], ["H", "2i", 0.064, 0.268, 0.5975], ["H", "2i", 0.0911, 0.2533, 0.7957], ["H", "2i", 0.1113, 0.9174, 0.2647], ["H", "2i", 0.1712, 0.6137, 0.4698], ["H", "2i", 0.1199, 0.4181, 0.2548], ["H", "2i", 0.1876, 0.2382, 0.1621], ["H", "2i", 0.1557, 0.3768, 0.4891], ["H", "2i", 0.2224, 0.2873, 0.9584], ["H", "2i", 0.2751, 0.5471, 0.0889], ["H", "2i", 0.309, 0.9308, 0.6847], ["H", "2i", 0.287, 0.5284, 0.2993], ["H", "2i", 0.3345, 0.0993, 0.5051], ["H", "2i", 0.3432, 0.3829, 0.7074], ["H", "2i", 0.3915, 0.9012, 0.0617], ["H", "2i", 0.4275, 0.9485, 0.8572], ["H", "2i", 0.4521, 0.3795, 0.0835], ["H", "2i", 0.4471, 0.2296, 0.6959], ["H", "2i", 0.4125, 0.4956, 0.8735], ["O", "2i", 0.0619, 0.7843, 0.1765], ["O", "2i", 0.3189, 0.5413, 0.6345], ["O", "2i", 0.3486, 0.2966, 0.7473], ["O", "2i", 0.4349, 0.8997, 0.3959], ["O", "2i", 0.4697, 0.3267, 0.2958], ["N", "2i", 0.0845, -0.0012, 0.3113], ["N", "2i", 0.2058, 0.1021, 0.4499]], "relaxed_in": "r²SCAN+rVV10", "starting_structure": "a measured one from the Crystallography Open Database"}, "values": {"sites": {"C1": {"Vzz_1e21_V_per_m2": -3.32, "asymmetry": 0.77}, "C2": {"Vzz_1e21_V_per_m2": 1.28, "asymmetry": 0.6}, "C3": {"Vzz_1e21_V_per_m2": 2.9, "asymmetry": 0.13}, "C4": {"Vzz_1e21_V_per_m2": -3.59, "asymmetry": 0.03}, "C5": {"Vzz_1e21_V_per_m2": 2.02, "asymmetry": 0.23}, "C6": {"Vzz_1e21_V_per_m2": 1.69, "asymmetry": 0.86}, "C7": {"Vzz_1e21_V_per_m2": 3.03, "asymmetry": 0.33}, "C8": {"Vzz_1e21_V_per_m2": 0.77, "asymmetry": 0.14}, "C9": {"Vzz_1e21_V_per_m2": 2.46, "asymmetry": 0.3}, "C10": {"Vzz_1e21_V_per_m2": 1.99, "asymmetry": 0.27}, "C11": {"Vzz_1e21_V_per_m2": 2.79, "asymmetry": 0.22}, "C12": {"Vzz_1e21_V_per_m2": 5.17, "asymmetry": 0.16}, "C13": {"Vzz_1e21_V_per_m2": -3.25, "asymmetry": 0.87}, "C14": {"Vzz_1e21_V_per_m2": 0.74, "asymmetry": 0.24}, "H1": {"Vzz_1e21_V_per_m2": 2.77, "asymmetry": 0.05, "isotope": "2H", "quadrupole_coupling_size_MHz": 0.192, "highest_NQR_line_MHz": 0.146}, "H2": {"Vzz_1e21_V_per_m2": 2.41, "asymmetry": 0.17, "isotope": "2H", "quadrupole_coupling_size_MHz": 0.167, "highest_NQR_line_MHz": 0.132}, "H3": {"Vzz_1e21_V_per_m2": 3.02, "asymmetry": 0.19, "isotope": "2H", "quadrupole_coupling_size_MHz": 0.208, "highest_NQR_line_MHz": 0.166}, "H4": {"Vzz_1e21_V_per_m2": 2.82, "asymmetry": 0.05, "isotope": "2H", "quadrupole_coupling_size_MHz": 0.195, "highest_NQR_line_MHz": 0.149}, "H5": {"Vzz_1e21_V_per_m2": 2.73, "asymmetry": 0.08, "isotope": "2H", "quadrupole_coupling_size_MHz": 0.189, "highest_NQR_line_MHz": 0.146}, "H6": {"Vzz_1e21_V_per_m2": 2.87, "asymmetry": 0.06, "isotope": "2H", "quadrupole_coupling_size_MHz": 0.198, "highest_NQR_line_MHz": 0.152}, "H7": {"Vzz_1e21_V_per_m2": 2.78, "asymmetry": 0.03, "isotope": "2H", "quadrupole_coupling_size_MHz": 0.192, "highest_NQR_line_MHz": 0.145}, "H8": {"Vzz_1e21_V_per_m2": 2.85, "asymmetry": 0.08, "isotope": "2H", "quadrupole_coupling_size_MHz": 0.197, "highest_NQR_line_MHz": 0.151}, "H9": {"Vzz_1e21_V_per_m2": 2.82, "asymmetry": 0.03, "isotope": "2H", "quadrupole_coupling_size_MHz": 0.195, "highest_NQR_line_MHz": 0.148}, "H10": {"Vzz_1e21_V_per_m2": 2.59, "asymmetry": 0.02, "isotope": "2H", "quadrupole_coupling_size_MHz": 0.179, "highest_NQR_line_MHz": 0.135}, "H11": {"Vzz_1e21_V_per_m2": 2.74, "asymmetry": 0.07, "isotope": "2H", "quadrupole_coupling_size_MHz": 0.189, "highest_NQR_line_MHz": 0.145}, "H12": {"Vzz_1e21_V_per_m2": 2.82, "asymmetry": 0.24, "isotope": "2H", "quadrupole_coupling_size_MHz": 0.195, "highest_NQR_line_MHz": 0.158}, "H13": {"Vzz_1e21_V_per_m2": 3.63, "asymmetry": 0.12, "isotope": "2H", "quadrupole_coupling_size_MHz": 0.251, "highest_NQR_line_MHz": 0.195}, "H14": {"Vzz_1e21_V_per_m2": 2.93, "asymmetry": 0.07, "isotope": "2H", "quadrupole_coupling_size_MHz": 0.202, "highest_NQR_line_MHz": 0.155}, "H15": {"Vzz_1e21_V_per_m2": 2.86, "asymmetry": 0.07, "isotope": "2H", "quadrupole_coupling_size_MHz": 0.198, "highest_NQR_line_MHz": 0.152}, "H16": {"Vzz_1e21_V_per_m2": 2.79, "asymmetry": 0.03, "isotope": "2H", "quadrupole_coupling_size_MHz": 0.193, "highest_NQR_line_MHz": 0.146}, "H17": {"Vzz_1e21_V_per_m2": 3.41, "asymmetry": 0.12, "isotope": "2H", "quadrupole_coupling_size_MHz": 0.235, "highest_NQR_line_MHz": 0.184}, "H18": {"Vzz_1e21_V_per_m2": 2.81, "asymmetry": 0.04, "isotope": "2H", "quadrupole_coupling_size_MHz": 0.194, "highest_NQR_line_MHz": 0.148}, "O1": {"Vzz_1e21_V_per_m2": 14.4, "asymmetry": 0.62, "isotope": "17O", "quadrupole_coupling_size_MHz": 8.89, "highest_NQR_line_MHz": 2.5}, "O2": {"Vzz_1e21_V_per_m2": -14.2, "asymmetry": 0.3, "isotope": "17O", "quadrupole_coupling_size_MHz": 8.81, "highest_NQR_line_MHz": 2.6}, "O3": {"Vzz_1e21_V_per_m2": -13.4, "asymmetry": 0.79, "isotope": "17O", "quadrupole_coupling_size_MHz": 8.28, "highest_NQR_line_MHz": 2.27}, "O4": {"Vzz_1e21_V_per_m2": 11.8, "asymmetry": 0.92, "isotope": "17O", "quadrupole_coupling_size_MHz": 7.31, "highest_NQR_line_MHz": 1.96}, "O5": {"Vzz_1e21_V_per_m2": 15.4, "asymmetry": 0.46, "isotope": "17O", "quadrupole_coupling_size_MHz": 9.55, "highest_NQR_line_MHz": 2.76}, "N1": {"Vzz_1e21_V_per_m2": -8.24, "asymmetry": 0.34, "Vzz_axis": "at 90° to the line to its nearest atom, an H", "isotope": "14N", "quadrupole_coupling_size_MHz": 4.07, "highest_NQR_line_MHz": 3.4}, "N2": {"Vzz_1e21_V_per_m2": -7.29, "asymmetry": 0.34, "Vzz_axis": "at 88° to the line to its nearest atom, an H", "isotope": "14N", "quadrupole_coupling_size_MHz": 3.6, "highest_NQR_line_MHz": 3.0}}}, "ground_state": {"method": "r²SCAN+rVV10", "program": "dft", "energy_above_hull_meV_per_atom": 148, "magnetic_order": "none"}, "notes_on_the_results": {"notes": ["By Löwdin's projections, N1's p orbital along the axis of Vzz holds 1.62 electrons, and the two across it 1.24 each on average; N2's p orbital along the axis of Vzz holds 1.60 electrons, and the two across it 1.24 each on average. These counts move charge from anions to cations, so they compare only between sites with like neighbours, and to about 0.03 electron. In our tests such counts followed large changes of a gradient, but not always those of about 10%.", "Where the asymmetry is near 1, Vzz's sign and axis say little.", "The remaining notes are on the crystal's structure and ground state.", "Its volume ends 8% smaller than in the measured structure from which it began. The calculation leaves out thermal and zero-point expansion."]}, "run_times": {"this_property": ["r²SCAN+rVV10 single point with electric field gradients (78 atoms, 72 k-points): 40 s on 16 vCPUs (Intel Xeon).", "r²SCAN+rVV10 single point (78 atoms, 72 k-points): 59 s on 16 vCPUs (Intel Xeon).", "Together these used 26 vCPU-minutes."]}}